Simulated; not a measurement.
{"formula": "ScZrMnCo3", "space_group": "R3m", "property": "magnetic ground state among collinear orders", "method": {"name": "r²SCAN", "program": "dft", "known_error": "On metals of V to Ni other than oxides and halides in our tests, it told rightly whether a magnet has a net moment or is an antiferromagnet in 82 of 96, made strong magnets' net moments 14% too large on average, and gave moments to 13 of 22 that have no magnetic order. Its competing phases and elements may have used one too. Put on one zero, their energies agreed within 0.13 meV per atom in nine of ten, but about one magnetic run in fifty ended in another state."}, "notes": ["The moments are spins alone, and a site's is that within a sphere whose radius is about 0.4 of its atom's shortest bond.", "Moments that are too large can reverse the polarisation's sign, as they do in iron.", "r²SCAN puts the magnetic metals Cr, Fe and Co too low in energy beside many of their compounds, so one that has been made can seem unstable, most of all where that element is among its competing phases.", "In our tests r²SCAN made most magnetic metals' net moments too large, a few by over half. A weak moment can be several times too large, and even a large one may not be real."], "caution": "Some of these results are doubtful; see the notes after them.", "structure": {"cell": {"a": 4.972, "c": 11.98}, "sites": [["Sc", "3a", 0, 0, 0], ["Zr", "3a", 0, 0, 0.2505], ["Mn", "3a", 0, 0, 0.6246], ["Co", "9b", 0.1674, 0.8326, 0.4584]], "relaxed_in": "r²SCAN", "starting_structure": "a calculated one, made by putting other elements into a structure from the Materials Project or the Crystallography Open Database and relaxing it with the learned potential PET-OMat"}, "values": {"magnetic_order": "ferrimagnetic", "kind_of_order_is_decided_in_this_method": true, "net_moment_μB_per_formula_unit": 5.19, "magnetisation_T": 0.71, "site_moments_μB": {"Sc": -0.47, "Zr": -0.57, "Mn": 2.92, "Co": 1.44}, "spin_polarisation_at_fermi_level_percent": -34, "list_of_orders": [{"order": "parallel spins on Mn and Co with Zr opposed", "energy_meV_per_magnetic_atom": 0}, {"order": "spins opposed in 1/6 of the Co–Mn pairs at 2.46 Å and 2/3 of the Co–Co pairs at 2.47 Å", "energy_meV_per_magnetic_atom": 76}, {"order": "spins opposed in 1/6 of the Co–Mn pairs at 2.46 Å and none of the Co–Co pairs at 2.47 Å", "energy_meV_per_magnetic_atom": 78}]}, "ground_state": {"method": "r²SCAN", "program": "dft", "energy_above_hull_meV_per_atom": 43}, "notes_on_the_results": {"notes": ["By their coarse meshes of k-points, the list's energies can be several meV off.", "The polarisation is averaged over about 0.1 eV, and is negative since it favours the minority spin.", "This is the lowest state found from 12 collinear starts. The list's distances and energies, per Mn or Co atom, are from rougher runs with fewer k-points, on the structure relaxed from parallel spins. With the two compared states relaxed and with the full k-points, the best other state whose large spins aren't parallel (spins opposed in 1/6 of the Co–Mn pairs at 2.46 Å and none of Co–Co at 2.47 Å) lies 64 meV per Mn or Co atom higher. The list leaves out further states, from +121 up."]}}